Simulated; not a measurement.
{"formula": "NaTaO3", "space_group": "Cmcm", "property": "spin–orbit splittings at the band edges", "method": {"name": "r²SCAN with spin–orbit coupling", "program": "dft", "known_error": "In our tests on 11 semiconductors with no atom heavier than tellurium, r²SCAN's split-off energies were typically 5% under the measured ones (in Carrier and Wei, arXiv:cond-mat/0403409), while its gaps are usually too narrow, and its spin splittings have had only one test against measurement (Sakano et al., arXiv:1205.3005)."}, "notes": ["The bands, and so the gap, were made self-consistent with spin–orbit coupling, with no atom moved.", "The crystal has an inversion, which with time reversal keeps every level twofold, so no band's spins are split.", "Coordinates of k are in the reciprocal axes of the conventional cell.", "The remaining notes are on the crystal's structure and ground state.", "The gap in r²SCAN is typically 20 to 30% too narrow, by our tests.", "With spin–orbit coupling a gap in r²SCAN is usually too narrow, so it needn't be nearer the real one than the gap without."], "caution": "Some of these results are doubtful; see the notes after them.", "structure": {"cell": {"a": 7.722, "b": 7.804, "c": 7.815}, "sites": [["Na", "4c", 0, 0.0034, 0.25], ["Na", "4c", 0, 0.5114, 0.25], ["Ta", "8d", 0.25, 0.25, 0], ["O", "8e", 0.2067, 0, 0], ["O", "8f", 0, 0.2915, 0.0392], ["O", "8g", 0.2097, 0.7436, 0.25]], "relaxed_in": "r²SCAN", "starting_structure": "a calculated one from the Materials Project"}, "values": {"r²SCAN_gap_without_the_coupling_eV": 2.95, "r²SCAN_gap_with_the_coupling_eV": 2.85, "valence_top_at": "near k = (0.33, 0, 0)", "conduction_bottom_at": "Γ", "valence_spin_splitting_meV": 0, "valence_spin_splitting_coefficient_α_eV_Å": 0, "conduction_spin_splitting_meV": 0, "conduction_spin_splitting_coefficient_α_eV_Å": 0}, "measured": ["Measured on NaTaO3 (Pnma): band gap 3.91 eV.", "Measured on NaTaO3 (orthorhombic perovskite, Pnma): band gap 4.0 eV.", "Measured on NaTaO3 (perovskite, Pnma): band gap 4.0 eV (powder, solid-state synthesis at 850 °C)."], "ground_state": {"method": "r²SCAN", "program": "dft", "energy_above_hull_meV_per_atom": 0, "magnetic_order": "none"}, "notes_on_the_results": {"notes": ["Without the coupling, the conduction edge at Γ has three levels within 209 meV. With it, the second pair of levels there lies 113 meV higher than the first, and the third 330 meV higher. The closest fit to one threefold level has a split-off energy of 225 meV, with the reverse of the coupling's sign in p orbitals. That doesn't count as a value, since without the coupling another level lies only 53 meV beyond them, and may be among those pairs.", "Without the coupling, the valence edge isn't a threefold level that lies clear of the other bands, so it gets no split-off energy."]}, "run_times": {"this_property": ["r²SCAN+SOC single point with band energies (20 atoms, 36 k-points, with a search for the band edges over many further k-points): 17 s on 16 vCPUs (AMD EPYC)."]}}